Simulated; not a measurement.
{"title": "The resistivity that dilute H adds to NiSi2", "method": "Plane-wave PAW DFT in our DFT code, at 570 eV with a Fermi–Dirac smearing of 0.1 eV. In a small cell of 81 sites, r²SCAN relaxed each defect from one or more shaken starts with no symmetry, and the lowest end was searched for lower electronic and magnetic states in each functional but LAK, which is run without spin, and only where r²SCAN finds no moment. A moment that gains under 0.01 eV is dropped. That form, and up to two within 0.2 eV of it, were then relaxed with their symmetry held in a large cell of 192 sites at the crystal's own lattice, which chose between them. The resistivity is that of a lone defect in the infinite metal, to all orders in the large cell's self-consistent potential (on 3×3×3 k-points), and is averaged over its equivalent sites and orientations. One at.% is one defect for each 100 of the crystal's atoms. PBEsol, RPBE and LAK take the same structure, scaled to their own volume of the crystal. It's the cold, dilute limit, with no phonons, clusters or Kondo effect, and with no spin–orbit coupling unless that is named.", "our tests": "In our r²SCAN tests on about ten symmetric defects in six good metals, a denser mesh or a smearing of 0.04 eV changed the resistivity by at most 2%, and a cell of half the size by at most 4% (or 5% for one very weak scatterer). On 28 impurities' places, about twice as many fresh starts of the same kinds found nothing lower by more than about 0.01 eV, but other kinds of start often did. The functionals' spread is no bound on the error. Every guest between the sites also had a separate search, which began with it in a host atom's place. That found a lower form for about one in twelve, all in compounds, and their records give that form or tell of it. About half of all the guests between the sites also had a wider search in VASP, which led to a form lower than ours for about 4% of them, so some of the rest probably have one too. Where H, B, C, N, O, F, P, S, Cl or Ar stands for a host atom, it was also searched from farther off that site. That found a lower form or pair at about one site in five, as their records say. Other guests had that search only in a few roomy hosts. About 600 of the searched sites also had a wider search in VASP, which led to a still lower form or pair at about 4% of them, so some of the rest probably have one too.", "lab check": "This method passed its lab check on elemental metals. The main method differed from the measured residual resistivities of 67 solutes and vacancies, in 12 elemental metals, by 30% on average, where our limit for passing is 35%. The 6 vacancies were off by a factor of 1.6 on average (5 too high), and the 12 solutes in cobalt by a factor of 1.6 on average (11 too low). The worst was a magnetic solute, too low by a factor of 4.9 in r²SCAN, but within a quarter in three other functionals. The main method differed from 6 less certain values, among them Ru's only two, by a factor of 2.3 on average. We found no measurement for Rh, Ir or a compound.", "host": {"formula": "NiSi2", "structure": "fluorite", "space group": "Fm-3m (225)", "a, b and c in r²SCAN, Å": [5.386, 5.386, 5.386], "note": "By our own energies silicon separates from this compound before it reaches its exact composition. Even beside silicon, Ni would occupy more than 2% of the Si sites at 400 °C in r²SCAN and RPBE, though not in PBEsol, so the real crystal may never be dilute in its defects."}, "defects": [{"defect": "H between the sites", "the added resistivity in the dilute limit, in µΩ·cm per at.%, as a mean over directions": {"r²SCAN": 0.583, "PBEsol": 0.607, "RPBE": 0.582, "LAK": 0.57}, "the methods' range, as % of their mean": 6, "that resistivity from the small cell, in r²SCAN": {"relaxed": 0.561}, "the relaxed defect, in r²SCAN": {"nearest atoms' distances from it, Å (and those of their sites in the perfect crystal)": ["8 Si at 2.28 (2.33)", "6 Ni at 2.73 (2.69)"], "largest move of a host atom, Å": 0.06, "swelling of the crystal at a fixed number of sites, Å³, from the stress": -0.6, "Bader charge, e": -0.44, "host atoms' median Bader charges, e": {"Ni": -0.98, "Si": 0.49}}, "search": {"starts": 4, "of which ended in this form": 2, "next lowest ends, in r²SCAN": [{"eV higher, in the large cell": 0.17, "nearest atoms": {"Ni": 1, "Si": 2}, "shortest distance, Å": 1.57}]}}, {"defect": "H bound to a vacancy on the Ni site", "the added resistivity in the dilute limit, in µΩ·cm per at.%, as a mean over directions": {"r²SCAN": 21.2, "PBEsol": 17.7, "RPBE": 15.7, "LAK": 22.8}, "the methods' range, as % of their mean": 37, "that resistivity from the small cell, in r²SCAN": {"relaxed": 21.6, "with the host's atoms left on their sites": 20.6}, "the relaxed defect, in r²SCAN": {"nearest atoms' distances from it, Å (and those of their sites in the perfect crystal)": ["2 Si at 1.66 (1.60)"], "largest move of a host atom, Å": 0.14, "distance from the site's middle, Å": 1.04, "swelling of the crystal at a fixed number of sites, Å³, from the stress": -1.1, "Bader charge, e": -0.71, "host atoms' median Bader charges, e": {"Ni": -0.98, "Si": 0.49}}, "search": {"starts": 6, "of which ended in this form": 6}}, {"defect": "H bound to a vacancy on the Si site", "the added resistivity in the dilute limit, in µΩ·cm per at.%, as a mean over directions": {"r²SCAN": 11.7, "PBEsol": 9.99, "RPBE": 9.74, "LAK": 12.7}, "the methods' range, as % of their mean": 27, "that resistivity from the small cell, in r²SCAN": {"relaxed": 12.3, "with the host's atoms left on their sites": 17.8}, "the relaxed defect, in r²SCAN": {"nearest atoms' distances from it, Å (and those of their sites in the perfect crystal)": ["1 Ni at 1.57 (1.56)", "1 Si at 1.69 (1.70)"], "largest move of a host atom, Å": 0.12, "distance from the site's middle, Å": 1.1, "swelling of the crystal at a fixed number of sites, Å³, from the stress": -6.4, "Bader charge, e": -0.41, "host atoms' median Bader charges, e": {"Ni": -0.98, "Si": 0.49}}, "search": {"starts": 6, "of which ended in this form": 4, "next lowest ends, in r²SCAN": [{"eV higher, in the small cell": 1.41, "nearest atoms": {"Ni": 2, "Si": 1}, "shortest distance, Å": 1.57}]}}], "where it sits": {"about": "Each place's energy over the lowest one's, in eV, with any host atom that it replaces returned to the crystal. Vibrations are left out, and this doesn't say how much dissolves. The energies depend on the host's chemical potentials, and are given at the two outer bounds, where one of its own point defects costs nothing. A compound that forms a second phase first can stop an eV or more short of either. A functional is left out if those defects lack it, or if in it they would form by themselves. A place that is lowest at both bounds is lowest at any composition, and otherwise these don't settle it.", "at the bound that is rich in Ni": {"between the sites": {"r²SCAN": 0.99, "PBEsol": 0.47, "RPBE": 0.71}, "bound to a vacancy on the Ni site": {"r²SCAN": 1.81, "PBEsol": 1.43, "RPBE": 1.44}, "bound to a vacancy on the Si site": {"r²SCAN": 0.0, "PBEsol": 0.0, "RPBE": 0.0}}, "at the bound that is rich in Si": {"between the sites": {"r²SCAN": 0.69, "PBEsol": 0.46, "RPBE": 0.58}, "bound to a vacancy on the Ni site": {"r²SCAN": 0.0, "PBEsol": 0.0, "RPBE": 0.0}, "bound to a vacancy on the Si site": {"r²SCAN": 0.44, "PBEsol": 0.69, "RPBE": 0.53}}, "halfway between those": {"between the sites": {"r²SCAN": 0.62, "PBEsol": 0.12, "RPBE": 0.38}, "bound to a vacancy on the Ni site": {"r²SCAN": 0.68, "PBEsol": 0.37, "RPBE": 0.46}, "bound to a vacancy on the Si site": {"r²SCAN": 0.0, "PBEsol": 0.0, "RPBE": 0.0}}}, "series": ["The resistivity of H between the sites in conductors for wiring", "The resistivity of foreign atoms between the sites of NiSi2", "The resistivity of H in place of an atom in conductors for wiring", "The resistivity of foreign atoms on the Ni site of NiSi2", "The resistivity of foreign atoms on the Si site of NiSi2"], "structures, in r²SCAN": {"crystal": {"primitive vectors, Å": [[0.0, 2.6932, 2.6932], [2.6932, 0.0, 2.6932], [2.6932, 2.6932, 0.0]], "atoms, Å": ["Ni 0 0 0", "Si 1.3466 1.3466 1.3466", "Si 4.0397 4.0397 4.0397"], "supercell, in primitive vectors": [[4, 0, 0], [0, 4, 0], [0, 0, 4]]}, "H between the sites": {"place in the crystal, Å": [2.693, 2.693, 2.693], "nearest atoms, from there": ["H 0 0 0", "Si -1.315 -1.315 -1.315", "Si 1.315 1.315 1.315", "Si 1.315 1.315 -1.315", "Si -1.315 -1.315 1.315", "Si 1.315 -1.315 1.315", "Si -1.315 1.315 -1.315", "Si -1.315 1.315 1.315", "Si 1.315 -1.315 -1.315", "Ni 0 0 -2.735", "Ni 0 -2.735 0", "Ni 2.735 0 0", "Ni -2.735 0 0", "Ni 0 2.735 0", "Ni 0 0 2.735"]}, "H bound to a vacancy on the Ni site": {"place in the crystal, Å": [0.0, 0.0, 0.0], "nearest atoms, from there": ["H 0 0.737 0.737", "Si 1.297 -1.257 -1.257", "Si -1.297 -1.257 -1.257", "Si -1.293 -1.328 1.295", "Si -1.293 1.295 -1.328", "Si 1.293 -1.328 1.295", "Si 1.293 1.295 -1.328", "Si 1.393 1.378 1.378", "Si -1.393 1.378 1.378", "Ni 0 -2.653 -2.653", "Ni 2.675 2.68 -0.012", "Ni 2.675 -0.012 2.68", "Ni -2.675 -0.012 2.68", "Ni -2.675 2.68 -0.012", "Ni -2.699 -2.703 -0.001", "Ni -2.699 -0.001 -2.703", "Ni 2.699 -0.001 -2.703", "Ni 2.699 -2.703 -0.001", "Ni 0 -2.707 2.71", "Ni 0 2.71 -2.707", "Ni 0 2.728 2.728", "Si 1.346 -4.033 -1.341", "Si 1.346 -1.341 -4.033", "Si -1.346 -4.033 -1.341", "Si -1.346 -1.341 -4.033"]}, "H bound to a vacancy on the Si site": {"place in the crystal, Å": [1.347, 1.347, 1.347], "nearest atoms, from there": ["H -0.269 1.034 0.269", "Ni -1.353 1.373 1.353", "Ni -1.408 -1.395 -1.399", "Ni 1.399 -1.395 1.408", "Ni 1.42 1.401 -1.42", "Si -0.003 -2.584 0.003", "Si 2.602 -0.003 -0.003", "Si 0.003 -0.003 -2.602", "Si 0.006 -0.017 2.634", "Si -2.634 -0.017 -0.006", "Si 0.034 2.673 -0.034", "Si -2.669 -0.009 2.669", "Si -0.008 -2.68 -2.68", "Si 2.68 -2.68 0.008", "Si 2.686 0.001 2.682", "Si -2.682 0.001 -2.686", "Si 2.694 2.676 -0.009", "Si 0.009 2.676 -2.694", "Si -2.683 -2.688 -0.005", "Si 0.005 -2.688 2.683", "Si 2.694 -0.003 -2.694", "Si -0.005 2.695 2.704", "Si -2.704 2.695 0.005", "Ni 1.336 4.025 1.34", "Ni -1.34 4.025 -1.336", "Ni 1.345 -4.033 -1.345"]}}, "run_times": ["r²SCAN relaxation of the perfect crystal in our DFT code (3 atoms): 9 s on 8 vCPUs (AMD EPYC).", "r²SCAN relaxations from several starts, without symmetry, in our DFT code, 3 runs (81 to 82 atoms): 1,185 to 3,723 s each on 16 vCPUs (Intel Xeon, Intel Xeon 6975P-C).", "r²SCAN relaxation in our DFT code, 4 runs (192 to 193 atoms): 41 to 426 s each on 16 vCPUs (AMD EPYC, Intel Xeon 6975P-C).", "r²SCAN search for lower electronic states in our DFT code, 3 runs (81 to 82 atoms): 373 to 649 s each on 16 vCPUs (Intel Xeon, Intel Xeon 6975P-C).", "PBEsol stresses of the perfect crystal, for its volume, in our DFT code (3 atoms): 7 s on 8 vCPUs (AMD EPYC).", "PBEsol search for lower electronic states in our DFT code, 3 runs (81 to 82 atoms): 171 to 623 s each on 16 vCPUs (Intel Xeon, Intel Xeon 6975P-C, Intel Xeon Platinum 8375C).", "RPBE stresses of the perfect crystal, for its volume, in our DFT code (3 atoms): 7 s on 8 vCPUs (AMD EPYC).", "RPBE search for lower electronic states in our DFT code, 3 runs (81 to 82 atoms): 227 to 358 s each on 16 vCPUs (AMD EPYC, Intel Xeon, Intel Xeon Platinum 8259CL).", "r²SCAN residual resistivity in our DFT code, 8 runs (81 to 193 atoms): 62 to 723 s each on 16 vCPUs (AMD EPYC, AMD EPYC 9755, Intel Xeon 6975P-C).", "PBEsol residual resistivity in our DFT code, 3 runs (192 to 193 atoms): 243 to 519 s each on 16 vCPUs (AMD EPYC 9755, Intel Xeon 6975P-C).", "RPBE residual resistivity in our DFT code, 3 runs (192 to 193 atoms): 115 to 707 s each on 16 vCPUs (AMD EPYC, Intel Xeon).", "LAK stresses of the perfect crystal, for its volume, in our DFT code (3 atoms): 10 s on 8 vCPUs (AMD EPYC).", "LAK residual resistivity in our DFT code, 3 runs (192 to 193 atoms): 233 to 860 s each on 16 vCPUs (AMD EPYC, Intel Xeon, Intel Xeon 6975P-C).", "r²SCAN single point on the perfect supercell in our DFT code, 2 runs (81 to 192 atoms): 11 to 22 s each on 16 vCPUs (AMD EPYC).", "PBEsol single point on the perfect supercell in our DFT code (192 atoms): 18 s on 16 vCPUs (AMD EPYC).", "RPBE single point on the perfect supercell in our DFT code (192 atoms): 20 s on 16 vCPUs (AMD EPYC).", "r²SCAN stresses of the perfect crystal, for its volume, in our DFT code (3 atoms): 10 s on 8 vCPUs (AMD EPYC)."]}